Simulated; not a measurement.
{"material": "amorphous Si₁₆Te₈₄", "nominal_atomic_percent": {"Si": 16.0, "Te": 84.0}, "how_its_cells_were_made": "A learned potential (a NEP) cooled 6 melts of about 100 atoms (starting temperature 1200 K) at 0.7 K/ps, under 0.3 GPa, and another, PET-MAD, annealed them. VASP, in r²SCAN+rVV10 without spin, then relaxed each glass's atoms and volume at 0 K. The melts were cooled under a load, which was chosen to bring six trial glasses near their measured densities. So fast a quench leaves more disorder than a real glass has, and the composition may really crystallise or unmix.", "cell": "Number 1 of 6. One cell's values scatter about the glass's.", "atoms_in_the_cell": {"Si": 16, "Te": 84}, "structure": {"method": "A learned potential's quench, last relaxed in r²SCAN+rVV10 by our DFT code.", "cubic_cell_side_angstrom": 15.312, "positions_angstrom": {"Si": [[6.95, 4.53, 13.7], [5.91, 8.27, 4.91], [7.12, 1.45, 0.76], [9.2, 12.1, 10.52], [0.33, 14.86, 9.93], [12.12, 13.86, 12.0], [12.32, 6.24, 10.45], [4.75, 8.8, 13.05], [15.16, 5.53, 1.22], [10.31, 14.64, 4.72], [2.43, 2.72, 9.95], [3.94, 0.89, 9.82], [7.11, 3.01, 10.8], [8.72, 3.52, 9.15], [3.47, 9.94, 2.34], [6.67, 11.07, 11.87]], "Te": [[10.74, 15.25, 13.6], [5.02, 7.54, 15.24], [4.51, 0.54, 7.38], [14.02, 9.48, 0.84], [0.46, 2.33, 4.78], [13.37, 8.78, 6.51], [11.44, 1.57, 4.42], [8.56, 14.59, 6.57], [2.36, 0.46, 3.79], [12.42, 14.97, 0.45], [0.43, 1.77, 8.75], [4.57, 12.21, 4.99], [6.77, 8.6, 11.55], [7.55, 9.12, 3.18], [12.7, 11.54, 12.87], [8.3, 2.59, 6.86], [9.88, 9.79, 9.73], [10.8, 13.91, 9.84], [8.76, 3.09, 12.79], [0.13, 11.7, 12.62], [14.26, 14.86, 4.16], [11.09, 6.43, 8.25], [5.64, 4.95, 11.54], [6.26, 4.88, 2.98], [14.89, 6.23, 14.11], [8.81, 11.87, 13.0], [2.21, 4.61, 1.28], [2.9, 4.6, 8.36], [3.56, 8.06, 4.02], [11.13, 12.53, 1.23], [1.25, 3.2, 12.14], [11.31, 9.49, 3.93], [15.29, 6.2, 5.64], [6.81, 12.4, 9.7], [11.05, 2.56, 9.41], [6.61, 0.7, 3.16], [9.44, 2.49, 0.81], [10.42, 10.59, 7.11], [8.61, 6.03, 9.4], [13.93, 2.3, 14.76], [1.07, 14.06, 6.24], [2.51, 5.2, 13.7], [4.71, 7.33, 8.24], [2.64, 14.25, 10.82], [5.43, 3.21, 0.0], [2.33, 9.15, 0.3], [14.74, 6.65, 9.86], [9.63, 7.25, 4.7], [9.19, 3.1, 3.52], [6.56, 5.88, 5.56], [12.36, 3.9, 11.41], [1.01, 12.36, 15.15], [14.85, 7.44, 2.91], [2.59, 8.13, 11.9], [12.33, 13.24, 5.43], [13.48, 4.27, 6.0], [14.37, 9.26, 9.1], [0.62, 15.18, 0.19], [11.44, 7.86, 12.22], [5.97, 0.83, 11.31], [2.91, 0.97, 14.42], [2.25, 11.96, 3.37], [6.76, 14.56, 14.84], [14.72, 13.13, 8.38], [4.64, 2.57, 3.78], [9.09, 13.64, 2.71], [11.35, 8.3, 1.27], [10.65, 5.74, 2.58], [4.61, 11.33, 13.3], [6.28, 9.37, 7.15], [2.31, 8.69, 7.99], [11.93, 6.17, 14.37], [13.43, 3.7, 1.72], [14.02, 0.16, 11.78], [4.32, 14.59, 0.82], [2.9, 10.31, 10.14], [3.45, 12.87, 7.48], [5.49, 3.24, 7.71], [0.05, 10.34, 5.1], [7.73, 6.52, 14.96], [5.74, 11.03, 2.03], [2.1, 4.56, 4.28], [13.6, 11.32, 3.06], [8.26, 11.85, 5.95]]}}, "density": {"method": "The volume that VASP's r²SCAN+rVV10 gave after the learned potential's quench.", "known_error": "It was about 4% under the measured density in 32 chalcogenide glasses and films.", "g_per_cm3": 5.17}, "thermal_conductivity": {"method": "Calculated by the harmonic theory of Allen and Feldman, in r²SCAN+rVV10 without spin, by our plane-wave PAW DFT code. That relaxed the cell's atoms again at its volume, to 0.003 eV/Å, and found its force constants by perturbation theory, at 300 eV and Γ. They were interpolated to 4×4×4 wavevectors. The long-ranged forces of the Born charges are left out in this cell, where the filled and empty levels at that k-point, which may be a defect's, lie within 0.5 eV, and the levels there are smeared by 0.05 eV. A mode's diffusivity sums its couplings to the others by the heat flux, and we gave that sum's delta function a Gaussian's standard deviation of 0.27 meV, which is four spacings of the lower half of the modes. The modes have Bose–Einstein statistics, and the structure is frozen at every temperature. Anharmonicity, the long free paths of sound waves, any electrons' heat and a film's interfaces are left out.", "known_error": "It usually reads low, and it failed its check on changes. For about 35 chalcogenide glasses and films at room temperature, it gave a median of about 0.75 of the measured value, and 0.6 to 1.15 for eight in ten. Most bulk selenides read about 0.7, as did Ge₂Sb₂Te₅, the best-measured film, while one laboratory's films and two Te-rich glasses mostly read high. It followed the changes among bulk Ge–Ga–Se glasses, but among like tellurides it did worse than assuming none. Other temperatures are unchecked, and many such glasses soften or crystallise below 600 K.", "at_300_k_w_per_m_k": 0.126, "along_x_y_and_z_at_300_k_w_per_m_k": [0.136, 0.129, 0.114], "by_temperature_w_per_m_k": {"100 K": 0.12, "150 K": 0.124, "200 K": 0.125, "250 K": 0.126, "300 K": 0.126, "400 K": 0.127, "500 K": 0.127, "600 K": 0.127}}, "run_times": ["r²SCAN+rVV10 relaxation, perturbation theory and Allen–Feldman sums in our DFT code (100 atoms): 4,512 s on 16 vCPUs (Intel Xeon)."]}